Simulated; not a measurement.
{"formula": "In(SeH)Se", "space_group": "Pc", "property": "electric field gradients and quadrupole couplings", "method": {"name": "r²SCAN+rVV10", "program": "dft", "known_error": "In our tests on 74 crystals, 83 quadrupole couplings of various elements lay typically 10% from the measured ones, and within 25% four times in five, though small ones can be far off."}, "notes": ["The gradients are for atoms at rest. Vzz is the tensor's principal value of largest size. A coupling is the size of eQVzz/h, for the isotope's tabulated quadrupole moment Q (Stone, IAEA, INDC(NDS)-0833, 2021). A site's number counts its element's sites in the structure's order.", "Spin–orbit coupling is left out, which can move the gradients at and beside In. In our tests it moved some heavy elements' by next to nothing, and Bi's in Bi₂Se₃ by over half.", "Our tests had no ²H."], "caution": "The crystal's structure or ground state is in some doubt; see the notes after the results.", "values": {"sites": {"In": {"Vzz_1e21_V_per_m2": -10.4, "asymmetry": 0.14, "Vzz_axis": "towards a neighbouring Se", "isotope": "115In", "quadrupole_coupling_size_MHz": 194, "highest_NQR_line_MHz": 32.2}, "H": {"Vzz_1e21_V_per_m2": 1.54, "asymmetry": 0.12, "isotope": "2H", "quadrupole_coupling_size_MHz": 0.107, "highest_NQR_line_MHz": 0.083}, "Se1": {"Vzz_1e21_V_per_m2": -39.9, "asymmetry": 0.35}, "Se2": {"Vzz_1e21_V_per_m2": -9.49, "asymmetry": 0.22}}}, "structure": {"cell": {"a": 6.872, "b": 4.063, "c": 6.962, "beta": 90.98}, "sites": [["In", "2a", 0, 0.2402, 0], ["H", "2a", 0.3683, 0.437, 0.1829], ["Se", "2a", 0.3665, 0.2017, 0.0201], ["Se", "2a", 0.8222, 0.2582, 0.3319]], "relaxed_in": "r²SCAN+rVV10", "starting_structure": "a calculated one from the Open Quantum Materials Database"}, "ground_state": {"method": "r²SCAN+rVV10", "program": "dft", "energy_above_hull_meV_per_atom": 4, "magnetic_order": "none"}, "notes_on_the_results": {"notes": ["Among the atoms of In, Vzz lies along 2 different directions.", "By Löwdin's projections, In's p orbital along the axis of Vzz holds 0.56 electrons, and the two across it 0.50 each on average. These counts move charge from anions to cations, so they compare only between sites with like neighbours, and to about 0.03 electron. In our tests an imbalance of under 0.2 electron followed the gradient poorly.", "The remaining notes are on the crystal's structure and ground state.", "At its size, the gap in r²SCAN+rVV10 is typically 20 to 40% too narrow, by our tests, and can be under half the real one."]}, "run_times": {"this_property": ["r²SCAN+rVV10 single point with electric field gradients (8 atoms, 192 k-points): 33 s on 4 vCPUs (Intel Xeon).", "r²SCAN+rVV10 single point (8 atoms, 192 k-points): 26 s on 4 vCPUs (AMD EPYC).", "Together these used 3.9 vCPU-minutes."]}}